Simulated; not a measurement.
{"formula": "NiS", "space_group": "P6_3/mmc", "property": "relaxed structure and ground state", "method": {"name": "PBEsol", "program": "dft", "in_general": "The crystal is relaxed with density functional theory in a plane-wave PAW code, using PBEsol, a GGA functional, with spin. DFT starts from a learned potential's guess (PET-MAD or PET-OMat) where that lies near the starting structure, and from the starting structure too where the guess goes far. A few collinear magnetic orders are tried wherever a moment survives, and the relaxation keeps the starting symmetry unless such an order lowers it. All this is at 0 K, for perfectly ordered crystals, without zero-point energy, spin–orbit coupling, a Hubbard U or long-range dispersion forces."}, "values": {"volume_Å3_per_atom": 12.74, "density_g_per_cm3": 5.92, "formation_energy_eV_per_atom": -0.378, "band_gap_eV": 0.0, "magnetic_order": "none"}, "structure": {"cell": {"a": 3.405, "c": 5.075}, "sites": [["Ni", "2a", 0, 0, 0], ["S", "2c", "1/3", "2/3", 0.25]], "relaxed_in": "PBEsol", "starting_structure": "a measured one from the Crystallography Open Database", "before_relaxation": {"space_group": "P6_3/mmc", "cell": {"a": 3.439, "c": 5.351}, "sites": [["Ni", "2a", 0, 0, 0], ["S", "2c", "1/3", "2/3", 0.25]]}}, "measured": ["Measured at 300 K: a = 3.439 Å and c = 5.351 Å (Trahan et al., Physical Review B, 1970; COD 9009240). The relaxed volume is 7.0% smaller."], "notes_on_the_results": {"notes": ["Relaxed NiS: space group P6_3/mmc, 4 atoms in the primitive cell, 12.74 Å³ per atom, 5.92 g/cm³", "Neighbours: Ni has 6 S at 2.34 Å and 2 Ni at 2.54 Å [NiS₆ octahedron, angles 87 to 93°]. S has 6 Ni at 2.34 Å.", "Formation energy: −0.378 eV per atom, from ferromagnetic fcc Ni (space group Fm-3m) and orthorhombic S₈ (space group Fddd).", "Magnetism: no moments. No lower state came from starting with parallel or opposed spins.", "Band gap (PBEsol): none, so it is a metal. The density of states at the Fermi level, averaged over about 0.1 eV, is 0.62 per eV per atom."]}, "run_times": {"this_calculation": ["PBEsol single point, 11 runs: from 3 s (4 atoms, 245 k-points, spin-polarised) to 9 s (8 atoms, 400 k-points, spin-polarised, light settings) on 4 vCPUs (AMD EPYC), summing to 57 s.", "PBEsol relaxation, 2 runs (4 atoms): 7 s (968 k-points, 6 steps) and 13 s (4,719 k-points, 5 steps) on 4 vCPUs (AMD EPYC).", "PBEsol single point with band energies (4 atoms, 1,152 k-points, bands at 304 k-points): 5 s on 4 vCPUs (AMD EPYC).", "Together these used 5.5 vCPU-minutes."]}}